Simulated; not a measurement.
{"material": "amorphous In₅₁Ga₃₄Zn₁₅ oxide", "family": "amorphous oxide semiconductors", "design": {"base": "In", "second": "Zn", "second_percent": 15, "third": "Ga", "third_percent": 34, "fourth": null, "fourth_percent": 0}, "nominal_atomic_percent": {"Ga": 14.02, "In": 21.03, "O": 58.76, "Zn": 6.19}, "method": "One cell of this glass, which learned potentials quenched from the melt and DFT then relaxed. One cell's values scatter about the glass's. Springs kept the hot anions from pairing. So fast a quench leaves more disorder than a real glass has, and the composition may really crystallise or unmix. VASP then calculated the cells in r²SCAN+rVV10 at one k-point, without spin. A cell counts as relaxed if no force is over 0.15 eV/Å. A learned potential proposes how the ions follow a strain or a field, and directions in which it slides are pinned. That can leave one cell's modulus a fifth too high. The moduli are Voigt's averages, an upper bound. Neighbours are counted within 1.32 times the cation's usual distance to its three nearest anions, and their means are over the cations. The mean bond length averages each kind of bond's median. The formation energy is from the elements' crystals and molecules, whose runs had their own cutoff and k-meshes, with no correction. The electrons' responses are plain r²SCAN's. The spectrum is of independent electrons on a finer mesh, with the empty bands raised by HSE06's shift. Tauc's line is fitted where α is 30,000 to 200,000 per cm, and no gap is given where it ends well below the cells' lowest transitions. The index is at 633 nm, from ε∞ in a finite field, with that spectrum's dispersion.", "check_against_measurements": {"summary": "Against measurements on dense films and bulk glasses of oxides and oxynitrides, this method's mean error, and its root-mean-square error in a change, were: density 1% low and 5% (45 cases); Young's modulus 18% low and 21% (29 cases); index 1% high and 3% (34 cases); dielectric constant κ 3% low and 37% (76 cases); Tauc gap 13% low and 23% (31 cases, and 1 with no value). Over amorphous materials of all sorts, they were 1% high and 2% for 50 bond lengths, and 1% high and 13% for 53 coordination numbers. No formation energy or thermal conductivity was compared.", "properties": {"density": {"bar": "met", "least_change_taken_as_resolved": "12%"}, "Young's modulus": {"bar": "missed, with an error in a change of 21% (23% among films), against a bar of 11% and 64% for predicting no change", "least_change_taken_as_resolved": "26%"}, "refractive index": {"bar": "missed, with an error in a change of 4.1% among films, against a bar of 3.5% and 19% for predicting no change", "least_change_taken_as_resolved": "7%"}, "dielectric constant κ": {"bar": "missed, with an error in a change of 37% (45% among films), against a bar of 15% and 90% for predicting no change", "least_change_taken_as_resolved": "57%"}, "mean bond length": {"bar": "missed, with an error in a change of 2.7% among films, against a bar of 2% and 22% for predicting no change", "least_change_taken_as_resolved": "4%"}, "mean coordination number": {"bar": "missed, with an error in a change of 13% (15% among films), against a bar of 10% and 69% for predicting no change", "least_change_taken_as_resolved": "17%"}}}, "atoms_in_the_cell": {"Ga": 14, "In": 20, "O": 58, "Zn": 7}, "density_g_per_cm3": 6.295, "youngs_modulus_gpa": 110.634, "mean_coordination": 5.0, "mean_bond_length_angstrom": 2.051, "formation_energy_ev_per_atom": -1.827, "bulk_modulus_gpa": 106.403, "shear_modulus_gpa": 41.695, "failures": [], "structure_from_the_learned_potential": {"cubic_cell_side_angstrom": 10.748, "positions_angstrom": {"Ga": [[8.546, 0.255, 6.991], [2.568, 8.419, 5.39], [3.298, 1.902, 1.558], [5.982, 0.581, 2.602], [8.593, 1.378, 4.047], [6.768, 0.44, 10.154], [9.114, 2.356, 9.772], [5.006, 2.797, 9.686], [3.759, 7.629, 8.281], [8.835, 4.588, 4.741], [1.667, 9.786, 0.868], [0.26, 9.992, 3.94], [5.743, 3.433, 4.387], [1.061, 1.707, 10.165]], "In": [[2.045, 4.409, 9.035], [3.694, 0.227, 8.351], [5.445, 6.243, 5.529], [9.171, 10.167, 1.03], [9.953, 5.146, 7.648], [4.964, 8.601, 0.446], [0.747, 9.597, 8.07], [8.85, 7.778, 6.127], [5.011, 5.06, 1.666], [5.671, 9.355, 5.781], [7.518, 3.034, 7.15], [3.296, 1.067, 4.782], [7.095, 8.249, 8.625], [10.645, 6.672, 3.543], [7.879, 3.069, 1.7], [6.988, 8.289, 3.146], [1.94, 6.926, 0.191], [0.414, 2.168, 6.906], [2.052, 4.894, 5.308], [7.125, 5.402, 9.525]], "O": [[9.612, 3.333, 0.621], [7.86, 9.735, 9.934], [8.933, 3.145, 3.558], [10.013, 8.547, 4.489], [4.103, 0.785, 2.85], [2.952, 8.52, 1.334], [2.354, 0.697, 0.44], [4.758, 2.481, 5.561], [7.72, 1.274, 5.649], [0.884, 8.744, 10.195], [10.382, 0.948, 4.105], [1.883, 6.977, 4.369], [8.562, 4.028, 8.815], [8.782, 6.443, 10.471], [0.299, 9.776, 2.074], [10.163, 0.779, 10.509], [9.964, 8.281, 7.871], [6.292, 10.069, 3.925], [9.468, 3.428, 6.272], [3.435, 2.84, 8.601], [5.945, 7.161, 9.961], [10.356, 0.184, 6.813], [5.37, 1.058, 9.134], [1.706, 0.624, 8.531], [5.891, 3.917, 8.455], [8.108, 1.387, 8.354], [3.1, 5.777, 1.659], [6.91, 4.873, 0.932], [1.738, 3.388, 0.114], [7.529, 9.463, 6.914], [4.551, 3.054, 0.703], [7.958, 6.507, 7.772], [5.303, 7.728, 7.254], [0.407, 5.815, 9.412], [0.666, 4.59, 3.812], [6.99, 7.567, 5.066], [4.259, 7.997, 4.721], [2.251, 2.744, 2.758], [4.115, 10.594, 6.357], [4.986, 4.995, 3.76], [0.455, 6.172, 1.503], [5.417, 7.349, 2.099], [3.995, 9.145, 9.375], [8.456, 8.365, 1.79], [7.34, 2.094, 10.668], [6.987, 4.376, 5.508], [6.28, 2.446, 2.963], [0.093, 2.713, 8.875], [8.674, 5.888, 3.291], [1.835, 2.422, 5.442], [9.807, 5.973, 5.67], [5.829, 10.465, 0.925], [2.328, 8.356, 7.218], [8.059, 0.692, 2.376], [1.961, 10.004, 4.649], [1.167, 4.455, 7.136], [3.17, 6.254, 9.368], [3.799, 5.302, 6.371]], "Zn": [[10.192, 5.028, 0.189], [8.217, 6.396, 1.515], [0.582, 2.601, 3.766], [4.313, 3.581, 7.06], [1.642, 4.414, 1.915], [10.038, 7.559, 9.631], [3.49, 7.322, 2.96]]}}, "structure_relaxed_by_dft": {"cubic_cell_side_angstrom": 10.711, "positions_angstrom": {"Ga": [[8.513, 0.248, 6.96], [2.568, 8.414, 5.381], [3.301, 1.892, 1.547], [5.969, 0.557, 2.57], [8.512, 1.383, 4.025], [6.796, 0.425, 10.071], [9.092, 2.374, 9.718], [5.114, 2.734, 9.693], [3.742, 7.599, 8.263], [8.799, 4.586, 4.727], [1.681, 9.758, 0.872], [0.239, 9.976, 3.946], [5.697, 3.429, 4.383], [1.06, 1.701, 10.122]], "In": [[2.071, 4.381, 9.019], [3.666, 0.254, 8.324], [5.433, 6.221, 5.543], [9.168, 10.119, 1.018], [9.945, 5.146, 7.632], [4.944, 8.574, 0.446], [0.736, 9.546, 8.041], [8.819, 7.745, 6.108], [4.989, 5.078, 1.66], [5.656, 9.348, 5.749], [7.492, 3.028, 7.117], [3.269, 1.081, 4.745], [7.076, 8.201, 8.593], [10.603, 6.664, 3.522], [7.822, 3.057, 1.683], [7.014, 8.217, 3.141], [1.928, 6.895, 0.197], [0.414, 2.14, 6.877], [2.048, 4.887, 5.289], [7.086, 5.371, 9.482]], "O": [[9.556, 3.31, 0.622], [7.89, 9.675, 9.886], [8.892, 3.149, 3.531], [9.932, 8.53, 4.459], [4.093, 0.736, 2.828], [2.946, 8.481, 1.345], [2.38, 0.692, 0.401], [4.74, 2.454, 5.566], [7.65, 1.282, 5.645], [0.866, 8.733, 10.164], [10.306, 0.96, 4.122], [1.868, 6.967, 4.363], [8.542, 4.02, 8.774], [8.743, 6.395, 10.399], [0.31, 9.782, 2.079], [10.117, 0.789, 10.462], [9.927, 8.212, 7.853], [6.348, 10.028, 3.902], [9.44, 3.413, 6.243], [3.456, 2.783, 8.643], [5.912, 7.13, 9.929], [10.321, 0.153, 6.768], [5.408, 1.006, 9.014], [1.672, 0.63, 8.474], [5.883, 3.893, 8.405], [8.102, 1.376, 8.341], [3.066, 5.755, 1.664], [6.878, 4.855, 0.919], [1.702, 3.388, 0.148], [7.493, 9.432, 6.901], [4.535, 3.06, 0.715], [7.9, 6.457, 7.712], [5.284, 7.72, 7.235], [0.442, 5.803, 9.406], [0.667, 4.585, 3.773], [6.97, 7.537, 5.063], [4.256, 7.98, 4.709], [2.247, 2.685, 2.786], [4.06, 10.537, 6.321], [4.93, 4.99, 3.757], [0.411, 6.195, 1.493], [5.41, 7.319, 2.094], [3.942, 9.124, 9.357], [8.461, 8.326, 1.761], [7.195, 2.156, 10.585], [6.956, 4.379, 5.487], [6.257, 2.423, 2.977], [0.108, 2.736, 8.834], [8.607, 5.905, 3.294], [1.829, 2.442, 5.428], [9.804, 5.959, 5.643], [5.819, 10.433, 0.877], [2.288, 8.286, 7.204], [8.037, 0.721, 2.311], [1.942, 9.995, 4.642], [1.186, 4.47, 7.124], [3.187, 6.215, 9.363], [3.787, 5.275, 6.376]], "Zn": [[10.178, 4.991, 0.193], [8.209, 6.356, 1.487], [0.536, 2.603, 3.75], [4.287, 3.545, 7.078], [1.641, 4.382, 1.938], [10.008, 7.545, 9.644], [3.483, 7.298, 2.971]]}}, "run_times": ["melt and quench on the learned potential PET-MAD-S 1.6 (with VASP's single points, to correct its pressure), 6 runs (97 to 102 atoms): 2,604 to 5,080 s each on 16 vCPUs (AMD EPYC, Intel Xeon).", "r²SCAN+rVV10 relaxation in VASP, 6 runs (97 to 102 atoms): 2,931 to 5,175 s each on 16 vCPUs (AMD EPYC, Intel Xeon).", "r²SCAN response to a field in VASP, 4 runs (97 to 102 atoms): 1,038 to 3,639 s each on 16 vCPUs (AMD EPYC, Intel Xeon).", "r²SCAN+rVV10 force constants in VASP, 4 runs (97 to 102 atoms): 849 to 3,094 s each on 16 vCPUs (AMD EPYC, Intel Xeon).", "r²SCAN+rVV10 elastic constants in VASP, 6 runs (97 to 102 atoms): 1,837 to 4,557 s each on 16 vCPUs (AMD EPYC, Intel Xeon).", "HSE06 levels in VASP, 4 runs (97 to 102 atoms): 208 to 462 s each on 16 vCPUs (AMD EPYC, Intel Xeon).", "r²SCAN optical spectrum in VASP, 4 runs (97 to 102 atoms): 1,439 to 1,993 s each on 16 vCPUs (AMD EPYC, Intel Xeon)."]}